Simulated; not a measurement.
{"formula": "Tl3Bi3ZrSe8", "space_group": "R-3m", "property": "orbital make-up of the electronic states", "method": {"name": "r²SCAN+rVV10, with Löwdin's projections of the states", "program": "our DFT code", "known_error": "In our tests on 61 crystals, our DFT code and VASP agreed within 0.05 eV on a centre and 1 point on a share nine times in ten, but another choice of orbitals often changes a share by 10 to 60% of itself, and typically moves a centre by 0.1 eV, or by 0.3 for an early metal's d and 0.7 for a metal's p."}, "notes": ["Our DFT code projects the states on free atoms' orbitals, made orthogonal by Löwdin's method, and our own script averages over energy, so counts and shares are approximate.", "A shell's centre is the mean energy of the middle 80% of its filled states, over all its element's atoms, and its marks are the means around their 10% and 90% points. Its count includes its share of the bonds, so a formally empty shell has one too.", "Energies are from the valence-band top, and states are counted down to −17 eV. A shell may have gaps between its marks, so its centre is a mean and needn't be a level. Weight in a distant band can pull a mark far out, and the centre too.", "The shares of the highest filled and the lowest empty state are means over any states that are degenerate with them. Those within 0.3 eV can differ, since a flatter band nearby can outweigh that state.", "The rest of the states lies in shells that aren't named, such as most elements' outer s, or in no orbital, as between the atoms. Most metals' empty p shells aren't projected on, so their neighbours' counts and shares take in part of that weight.", "These states are calculated without spin–orbit coupling, which would split Bi 6p, Se 4p and Tl 6p, and could mix or swap the make-up of the band edges.", "The remaining notes are on the crystal's structure and ground state.", "The ground state's two gaps alone don't show whether spin–orbit coupling has inverted the bands.", "Without spin–orbit coupling, the gap in r²SCAN+rVV10 of a compound of Pb, Bi or Po can be far wider than the real one, as it is in PbTe and Bi₂Te₃.", "With spin–orbit coupling a gap in r²SCAN+rVV10 is usually too narrow, unless the bands are inverted, so it needn't be nearer the real one than the gap without."], "values": {"filled_shells": {"Tl 6s": {"electrons_per_atom": 1.9, "centre_eV": -4.53, "lower_mark_eV": -5.8, "upper_mark_eV": -0.7}, "Tl 6p": {"electrons_per_atom": 1.0, "centre_eV": null, "lower_mark_eV": null, "upper_mark_eV": -1.1}, "Bi 6s": {"electrons_per_atom": 2.0, "centre_eV": -10.26, "lower_mark_eV": -13.6, "upper_mark_eV": -3.6}, "Bi 6p": {"electrons_per_atom": 2.3, "centre_eV": null, "lower_mark_eV": null, "upper_mark_eV": -1.9}, "Zr 4d": {"electrons_per_atom": 2.6, "centre_eV": null, "lower_mark_eV": null, "upper_mark_eV": -0.8}, "Se 4p": {"electrons_per_atom": 4.6, "centre_eV": -2.24, "lower_mark_eV": -4.7, "upper_mark_eV": -0.7}}, "shares_within_0.3_eV_of_the_valence_band_top_percent": {"Se 4p": 66, "Tl 6s": 17, "Zr 4d": 5, "Bi 6s": 4, "Bi 6p": 4, "Tl 6p": 2, "the rest": 3}, "shares_within_0.3_eV_of_the_conduction_band_bottom_percent": {"Tl 6p": 46, "Bi 6p": 26, "Se 4p": 7, "Tl 6s": 1, "Zr 4d": 1, "the rest": 18}, "shares_of_the_highest_filled_state_percent": {"Se 4p": 67, "Tl 6s": 22, "Zr 4d": 4, "Bi 6p": 3, "Bi 6s": 1, "Tl 6p": 1, "the rest": 3}, "shares_of_the_lowest_empty_state_percent": {"Tl 6p": 49, "Bi 6p": 28, "Se 4p": 2, "the rest": 20}}, "structure": {"cell": {"a": 8.294, "c": 22.918}, "sites": [["Tl", "9d", 0.5, 0, 0.5], ["Bi", "9e", 0.5, 0, 0], ["Zr", "3a", 0, 0, 0], ["Se", "6c", 0, 0, 0.2599], ["Se", "18h", 0.1561, 0.8439, 0.0686]], "relaxed_in": "r²SCAN+rVV10", "starting_structure": "a calculated one from the Alexandria database"}, "ground_state": {"method": "r²SCAN+rVV10", "program": "our DFT code", "energy_above_hull_meV_per_atom": 17, "magnetic_order": "none"}, "notes_on_the_results": {"notes": ["Part of Tl 6p lies far down, among the s bands, which pull its lower mark down to −12.9 eV, and can pull its centre too, which comes out at −4.62 eV, so neither is given as a value.", "Part of Bi 6p lies far down, among the s bands, which pull its lower mark down to −10.9 eV, and can pull its centre too, which comes out at −3.99 eV, so neither is given as a value.", "Part of Zr 4d lies far down, among the s bands, which pull its lower mark down to −8.8 eV, and can pull its centre too, which comes out at −2.65 eV, so neither is given as a value."]}, "run_times": {"this_property": ["Our DFT code, r²SCAN+rVV10 single point with density of states (15 atoms, 5×5×5 k-mesh, 8×8×8 k-mesh for the density of states): 66 s on 16 vCPUs (Intel Xeon)."]}}